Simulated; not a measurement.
{"formula": "LiZrRhGe", "space_group": "F-43m", "property": "spin–orbit splittings at the band edges", "method": {"name": "r²SCAN with spin–orbit coupling", "program": "dft", "known_error": "In our tests on 11 semiconductors with no atom heavier than tellurium, r²SCAN's split-off energies were typically 5% under the measured ones (in Carrier and Wei, arXiv:cond-mat/0403409), while its gaps are usually too narrow, and its spin splittings have had only one test against measurement (Sakano et al., arXiv:1205.3005)."}, "notes": ["The bands, and so the gap, were made self-consistent with spin–orbit coupling, with no atom moved.", "The remaining notes are on the crystal's structure and ground state.", "In an intermetallic compound, boride, carbide or silicide of a transition metal, the gap in r²SCAN can be too wide as well as too narrow."], "values": {"r²SCAN_gap_without_the_coupling_eV": 1.73, "r²SCAN_gap_with_the_coupling_eV": 1.72, "valence_top_at": "L", "conduction_bottom_at": "X", "valence_spin_splitting_meV": 0, "valence_spin_splitting_coefficient_α_eV_Å": 0.07, "conduction_spin_splitting_meV": 0, "conduction_spin_splitting_coefficient_α_eV_Å": 0.07}, "structure": {"cell": {"a": 6.223}, "sites": [["Li", "4a", 0, 0, 0], ["Zr", "4c", 0.25, 0.25, 0.25], ["Rh", "4b", 0.5, 0.5, 0.5], ["Ge", "4d", 0.75, 0.75, 0.75]], "relaxed_in": "r²SCAN", "starting_structure": "a calculated one from the Open Quantum Materials Database"}, "ground_state": {"method": "r²SCAN", "program": "dft", "energy_above_hull_meV_per_atom": 0, "magnetic_order": "none"}, "notes_on_the_results": {"notes": ["Without the coupling, neither edge is a threefold level that lies clear of the other bands, so no split-off energy is given.", "Spins at the valence edge: the band's two branches lie within 1 meV of each other. Near L they part by 2αk, with a linear coefficient α of 0.07 eV Å across [1 1 1] and next to nothing along it. The two branches carry next to no spin.", "Spins at the conduction edge: the band's two branches lie within 1 meV of each other. Near X they part by 2αk, with a linear coefficient α of 0.07 eV Å across [1 0 0] and next to nothing along it. The spins turn the opposite way to k as k goes round the point, in Dresselhaus's pattern. Their component along any one axis makes up at most 50% of their squared length, with each direction of k weighted by its splitting squared. The points that are equivalent to it, or nearly, have other axes, and over them all the share is 33%. Rashba's pattern makes up 0% of the spins' squared length, with the same weights."]}, "run_times": {"this_property": ["r²SCAN+SOC single point with band energies (4 atoms, 5×5×5 k-mesh, with a search for the band edges over many further k-points): 7 s on 4 vCPUs (AMD EPYC)."]}}